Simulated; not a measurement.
{"formula": "ZrO2", "space_group": "P2_1/c", "property": "point defect", "of": {"defect": "Cd on Zr's site"}, "method": {"name": "HSE06 supercell at one k-point, with the atoms relaxed from where r²SCAN left them after a search in PBEsol, and corrected for its size, with r²SCAN's changes of energy in a larger supercell of 144 atoms", "program": "VASP 6.6.1, with our DFT code for the band gap and the permittivities, and pydefect 0.10.1 for the correction", "known_error": "This sort of defect wasn't checked systematically, but donors' levels deeper than 0.1 eV were 0.3 eV from measured ones on average, and anion vacancies' 0.5 eV; it binds localised holes less deeply than our study in r²SCAN, by up to 2 eV in the widest gaps; those tests had no larger supercell and no relaxation in the hybrid. This method failed a later check on impurities of many sorts, though it would have passed without the cases in Ge. It missed 11 of 52 measured levels, and we allowed at most a fifth. With each missed one put at a band edge, it was off by 17% of the gap on average, and a guess of mid-gap by 24%. That leaves out 54 more, which it hadn't settled or hadn't been run for. Of the 33 in hosts other than Ge it missed 2, and was off by 9%, against that guess's 24%."}, "notes": ["Charges from +2 to −2 were calculated, in a supercell of 72 atoms whose images lie 9.6 Å apart. There, at one mean-value k-point, away from Γ, VASP relaxed 59 defect structures with PBEsol, and then, with r²SCAN, the best at each charge that the defect held. A relaxation stops, often at its first step in the second functional, once it is predicted to gain under 4 meV more in the first or 8 meV in the second, and that gain is counted. One that runs out of steps may have up to 50 meV left. The size correction (after Kumagai and Oba) uses a static permittivity of 17 to 23 by axis.", "The remaining notes are on the crystal's structure and ground state.", "The gap in r²SCAN is typically 20 to 30% too narrow, by our tests."], "caution": "Some of these results are doubtful; see the notes after them.", "values": {"host_band_gap_eV": 5.26, "stable_charges": null, "transition_levels": [{"charges": "+2/+1", "above_valence_band_eV": null, "below_conduction_band_eV": null}, {"charges": "+1/0", "above_valence_band_eV": null, "below_conduction_band_eV": null}, {"charges": "0/-2", "above_valence_band_eV": 1.27, "below_conduction_band_eV": 3.99}]}, "structure": {"cell": {"a": 5.154, "b": 5.225, "c": 5.332, "beta": 99.41}, "sites": [["Zr", "4e", 0.2239, 0.0422, 0.2903], ["O", "4e", 0.0503, 0.7427, 0.5222], ["O", "4e", 0.4313, 0.1674, 0.6551]], "relaxed_in": "r²SCAN", "starting_structure": "a measured one from the Crystallography Open Database"}, "ground_state": {"method": "r²SCAN", "program": "our DFT code", "energy_above_hull_meV_per_atom": 0, "magnetic_order": "none"}, "notes_on_the_results": {"notes": ["VASP then relaxed the perfect cell and six of the defect's structures in HSE06, on the same lattice. The perfect cell's atoms moved by up to 0.01 Å, which gained 0.03 eV, and the defect's structures were given the same moves beforehand. The valence-band top is the perfect cell's highest level, moved by r²SCAN's step from its k-point to the true top. The gap of 5.26 eV is HSE06's by our DFT code on r²SCAN's structure, plus the 0.05 eV by which relaxing widened it at the cell's k-point.", "The study in r²SCAN has these doubts. At a charge of +1, but for the move of the valence-band top to HSE06's, holes are bound hardly more deeply than in the perfect crystal, if at all, and may lie on the host. So that charge isn't counted. By this method a hole also traps itself in the perfect crystal, by 0.38 eV, so no more than the rest of its depth binds it to the defect. Whether a charge more positive than 0 is stable isn't known, since that turns on an energy that this method can't give. The hybrid started only from its structures, so a level beside a charge of +1 isn't settled here either.", "With r²SCAN, VASP also relaxed the states that are stable or nearly so in a larger supercell, of 144 atoms whose images lie 12.5 Å apart, and corrected them likewise. That changed their energies by +0.09 eV at +1, +0.07 eV at 0, −0.01 eV at −1 and +0.02 eV at −2. HSE06 wasn't run in that cell, and its energies at those charges are given the same changes.", "As the Fermi level rises through the gap, the defect's charge seems to go from +2 to +1, then 0, then −2. (+2/+1) isn't settled, and came out 0.32 eV above the valence-band top and 4.94 eV below the conduction-band bottom. (+1/0) isn't settled, and came out 0.81 eV above the valence-band top and 4.45 eV below the conduction-band bottom. (0/−2) lies 1.27 eV above the valence-band top and 3.99 eV below the conduction-band bottom. It takes more than one electron at once (negative U), and there the charge −1 lies 0.21 eV higher.", "Counting from the valence-band top, the study from r²SCAN's energies, in HSE06's gap of 5.21 eV on r²SCAN's structure, has (+1/0) at 0.79 eV; (0/−1) at 1.16 eV; (−1/−2) at 1.19 eV. That study's energy at a charge of −1 isn't plain r²SCAN's, whose self-interaction tends to spread a carrier. The trapped hole's energy is taken from its orbital, as calculated in the same structure without that carrier. Not all of that study's levels are settled.", "At a charge of −2, it has 7 O at 2.19 to 2.46 Å, where Zr had 7 O at 2.05 to 2.27 Å. At a charge of 0, it has 7 O at 2.18 to 2.43 Å, where Zr had 7 O at 2.05 to 2.27 Å, and one O atom has moved 1.4 Å off its site, and two O have formed a bond of 1.47 Å. At a charge of +1, with one unpaired electron and 87% of the atoms' spin on two O, it has 7 O at 2.22 to 2.52 Å, where Zr had 7 O at 2.05 to 2.27 Å, and lies 0.3 Å off the site, and one O atom has moved 1.6 Å off its site, and two O have formed a bond of 1.32 Å. At a charge of +2, it has 6 O at 2.13 to 2.54 Å, where Zr had 7 O at 2.05 to 2.27 Å (of which 1 O is now 2.73 Å away), and 2 O atoms have moved 1.0 to 1.2 Å off their sites, and two O have formed a bond of 1.28 Å.", "The defect's own relaxation in HSE06 gained 0.38 eV at +2, 0.09 eV at +1, 0.03 eV at 0, 0.02 eV at −1 and 0.01 eV at −2. With self-interaction taken out, the study in r²SCAN traps a hole 1.19 eV from the valence-band top, at a charge of −1. Methods can differ by half an eV or more on such a carrier, even on one structure.", "The following capture's numbers are only for information, and aren't settled, since one of its two states isn't counted as stable. At a charge of 0 the defect can capture an electron from the conduction-band bottom, which frees 3.77 eV. The atoms then move, by 7.2 amu^½ Å in mass-weighted distance, and give 3.84 eV to phonons, which is more than that, so it gives off no light. Of that relaxation, 0.26 eV is the correction for the cell's size, mostly for the ions' polarisation beyond it. The motion and its forces are only those within the cell. By the forces that set off that motion, the phonons' mean energy is 31 meV, and so the Huang–Rhys factor is 125. The two states' parabolas cross 0.00 eV up, which is the classical barrier to capture without light. Any error in HSE06's gap passes into these energies. This capture is at the level (0/−1), 1.48 eV above the valence-band top and 3.77 eV below the conduction-band bottom. That isn't among the levels above, since the state at a charge of −1 misses being stable by 0.21 eV where it comes nearest. In that state, with one unpaired electron and 64% of the atoms' spin on one O, it has 7 O at 2.17 to 2.48 Å, where Zr had 7 O at 2.05 to 2.27 Å.", "No charge more negative than −2 was calculated, so any level at which this Cd takes electrons into its own s shell is missing. This Cd has no valence electron left to give once the defect's charge is −2, so at 0 and +2 the further holes are on the host's atoms. Only the nearest neighbours are listed, so longer bonds may be left out.", "HSE06 often makes so wide a gap too narrow, by a few tenths of an eV or, in the widest, by over 2 eV, so levels may lie further from one edge or both than is given, and one just inside the true gap may be missed.", "This defect has no settled list of stable charges in HSE06 or DD-RSH-CAM, so the functionals aren't compared on those, or on whether it has donor or acceptor levels. The one level that can be compared is (0/−2): HSE06 and DD-RSH-CAM put it 24% and 31% of the way up their gaps, and differ by 7% of the gap. Levels that aren't settled in HSE06 or DD-RSH-CAM are left out of this comparison, and the functionals may differ more on those. These results aren't independent: each hybrid starts from r²SCAN's structures and spins and tries no other charge, and r²SCAN takes HSE06's band edges.", "Across a series of dopants on Zr's site in this crystal, r²SCAN, HSE06 and DD-RSH-CAM mostly agree on the trend of the levels that all three give as values. Among 13 dopants, 30 pairs of those levels have the same charges and lie at least 5% of the gap apart in some functional, and all three put 29 of these pairs in the same order. That leaves out any level that one of them doesn't settle, on which they may agree less. On whether a dopant can turn positive, negative, both or neither anywhere in the gap, they agree for 10 of the 10 whose stable charges all three give."]}, "run_times": {"this_property": ["Our DFT code, r²SCAN single point (12 atoms, 72 k-points): 8 s on 4 vCPUs (AMD EPYC).", "Our DFT code, HSE06 single point with band energies (12 atoms, 40 k-points, bands at 5 k-points): 29 s on 16 vCPUs (AMD EPYC).", "Our DFT code, r²SCAN single point with band energies (12 atoms, 126 k-points, bands at 4 k-points): 7 s on 4 vCPUs (AMD EPYC).", "Our DFT code, r²SCAN DFPT Γ-point phonons, permittivity and Born charges with their ground state (12 atoms, 72 k-points, further k-points of its own for the field's response): 28 s on 16 vCPUs (Intel Xeon).", "pydefect, finite-size charge corrections, 60 runs: 2 to 7 s each on 4 vCPUs, summing to 2.4 min.", "Its runs, timed or not, include those on the perfect crystal, and the semilocal search for the defect's structures."]}}